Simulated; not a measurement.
{"formula": "HfW2O8", "space_group": "P-3m1", "property": "lattice thermal conductivity", "of": {"temperature_K": 300}, "method": {"name": "harmonic phonons by finite displacements in r²SCAN+rVV10", "program": "Our DFT code for the forces and phonopy 4.13 for the interpolation, with our own scripts for the force constants and sums", "known_error": "In our tests of r²SCAN, 11 of 136 crystals with a measured structure had an imaginary mode, and in 7 crystals whose lowest mode was at 20i to 73i cm⁻¹, VASP's lay within 9 cm⁻¹ of it."}, "notes": ["The values leave out spin–orbit coupling.", "The remaining notes are on the crystal's structure and ground state.", "In a wide-gap oxide of Ti, V, Nb, Ta, Mo or W, the gap in r²SCAN+rVV10 is typically 0 to 15% below the measured edge of absorption, by our tests.", "With spin–orbit coupling a gap in r²SCAN+rVV10 is usually too narrow, so it needn't be nearer the real one than the gap without."], "values": {"conductivity_W_per_m_K": null}, "structure": {"cell": {"a": 5.896, "c": 5.618}, "sites": [["Hf", "1a", 0, 0, 0], ["W", "2d", "1/3", "2/3", 0.3063], ["O", "2d", "1/3", "2/3", 0.6127], ["O", "6i", 0.1665, 0.8335, 0.2066]], "relaxed_in": "r²SCAN+rVV10", "starting_structure": "a calculated one from the Open Quantum Materials Database"}, "ground_state": {"method": "r²SCAN+rVV10", "program": "our DFT code", "energy_above_hull_meV_per_atom": 77, "magnetic_order": "none"}, "notes_on_the_results": {"notes": ["No conductivity was calculated, since the Boltzmann equation needs every phonon to be real.", "There are imaginary modes at 1 of the 4 wavevectors that were calculated. The lowest calculated mode is 20i cm⁻¹ at L. It has 37% of its kinetic energy on Hf, 36% on O and 27% on W. O moves furthest. So the crystal would probably distort at 0 K, unless zero-point motion prevents it. Heat can make such a structure stable, which harmonic phonons can't show. The interpolation between the waves goes down to 35i cm⁻¹, which may be its own error."]}, "run_times": {"this_property": ["Our DFT code, r²SCAN+rVV10 single point, 11 runs (11 atoms, 4×4×4 k-mesh): 15 to 28 s each on 4 vCPUs (AMD EPYC), summing to 4.5 min.", "Our DFT code, r²SCAN+rVV10 single point, 27 runs (22 atoms, 32 k-points): 9 to 15 s each on 16 vCPUs (AMD EPYC), summing to 5.2 min.", "Our DFT code, r²SCAN DFPT permittivity and Born charges with their ground state (11 atoms, 4×4×4 k-mesh, further k-points of its own for the field's response): 8 s on 16 vCPUs (AMD EPYC).", "phonopy, phonon spectrum and thermal properties from given force constants (11 atoms): 3 s on 4 vCPUs (AMD EPYC).", "phonopy, phonon density of states from given force constants (11 atoms): 2 s on 4 vCPUs (AMD EPYC).", "Together these used 1.7 vCPU-hours."]}}